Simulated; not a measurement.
{"formula": "SnTa3S6", "space_group": "P6_3/mcm", "property": "electric field gradients and quadrupole couplings", "method": {"name": "r²SCAN", "program": "dft", "known_error": "In our tests on 74 crystals, 83 quadrupole couplings of various elements lay typically 10% from the measured ones, and within 25% four times in five, though small ones can be far off."}, "notes": ["The gradients are for atoms at rest. Vzz is the tensor's principal value of largest size. A coupling is the size of eQVzz/h, for the isotope's tabulated quadrupole moment Q (Stone, IAEA, INDC(NDS)-0833, 2021). A site's number counts its element's sites in the structure's order.", "Spin–orbit coupling is left out, which can move the gradients at and beside Sn and Ta. In our tests it moved some heavy elements' by next to nothing, and Bi's in Bi₂Se₃ by over half."], "caution": "Some of these results are doubtful; see the notes after them.", "structure": {"cell": {"a": 5.791, "c": 14.584}, "sites": [["Sn", "2b", 0, 0, 0], ["Ta", "2a", 0, 0, 0.25], ["Ta", "4c", "1/3", "2/3", 0.25], ["S", "12k", 0.3351, 0, 0.1436]], "relaxed_in": "r²SCAN", "starting_structure": "a calculated one from the Materials Project"}, "values": {"sites": {"Sn": {"Vzz_1e21_V_per_m2": -1.29, "asymmetry": 0.0}, "Ta1": {"Vzz_1e21_V_per_m2": -11.1, "asymmetry": 0.0, "isotope": "181Ta", "quadrupole_coupling_size_MHz": 854, "highest_NQR_line_MHz": 183}, "Ta2": {"Vzz_1e21_V_per_m2": -6.23, "asymmetry": 0.0, "isotope": "181Ta", "quadrupole_coupling_size_MHz": 477, "highest_NQR_line_MHz": 102}, "S": {"Vzz_1e21_V_per_m2": 2.8, "asymmetry": 0.51, "Vzz_axis": "at 47° to its shortest bond (to Ta)", "isotope": "33S", "quadrupole_coupling_size_MHz": 4.69, "highest_NQR_line_MHz": 2.45}}}, "ground_state": {"method": "r²SCAN", "program": "dft", "energy_above_hull_meV_per_atom": 0, "magnetic_order": "none"}, "notes_on_the_results": {"notes": ["By Löwdin's projections, S's p orbital along the axis of Vzz holds 1.46 electrons, and the two across it 1.53 each on average. These counts move charge from anions to cations, so they compare only between sites with like neighbours, and to about 0.03 electron. In our tests an imbalance of under 0.2 electron followed the gradient poorly.", "At Sn, Ta1 and Ta2, a coarser mesh of k-points may change the gradient by up to a quarter, or by 0.04 × 10²¹ V/m² where it is small."]}, "run_times": {"this_property": ["r²SCAN single point with electric field gradients, 2 runs (20 atoms): 9 s (324 k-points) and 11 s (605 k-points) on 16 vCPUs.", "r²SCAN single point (20 atoms, 324 k-points): 12 s on 16 vCPUs (AMD EPYC).", "Together these used 8.5 vCPU-minutes."]}}